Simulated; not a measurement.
{"formula": "TlPb2YCl8", "space_group": "P2/m", "property": "refractive index and optical absorption", "method": {"name": "r²SCAN+rVV10 by independent particles, moved to HSE06's gap, without excitons, local fields, phonons or spin–orbit coupling", "program": "dft", "known_error": "In our tests on 54 crystals with direct gaps over 1.2 eV, it missed the refractive index measured below the gap by 3% on average, while Abbe numbers were about a quarter too high, and absorption near the edge was often only half the measured."}, "notes": ["If p, d or f levels of Tl and Pb form a band edge, spin–orbit coupling mixes them, which can brighten a weak or forbidden transition, though not one that parity forbids, and can shrink the spread between polarisations.", "The onsets share the error of HSE06's gap. In our tests on ten halides of Tl or Pb, HSE06 without spin–orbit coupling missed the measured gap by 0.3 eV on average, either way.", "If this is a halide perovskite, its gap with the coupling is far too narrow: in our tests by 0.5 eV with germanium, and in static cubic cells by 1.1 to 2.1 with tin and 1.5 with lead.", "Coordinates of k are in the reciprocal axes of the conventional cell.", "The remaining notes are on the crystal's structure and ground state.", "The gap of a halide in r²SCAN+rVV10 is typically 25 to 35% too narrow, by our tests.", "With spin–orbit coupling a gap in r²SCAN+rVV10 is usually too narrow, so it needn't be nearer the real one than the gap without."], "caution": "Some of these results are doubtful; see the notes after them.", "structure": {"cell": {"a": 6.447, "b": 8.816, "c": 6.638, "beta": 90.46}, "sites": [["Tl", "1a", 0, 0, 0], ["Pb", "2l", 0.5, 0.2496, 0.5], ["Y", "1b", 0, 0.5, 0], ["Cl", "2m", 0.2577, 0, 0.6131], ["Cl", "2n", 0.2281, 0.5, 0.6667], ["Cl", "4o", 0.247, 0.2864, 0.1418]], "relaxed_in": "r²SCAN+rVV10", "starting_structure": "a calculated one from the Alexandria database"}, "values": {"refractive_index_at_long_wavelengths": 1.92, "electronic_permittivity": 3.69, "refractive_index_at_589_nm": 1.98, "refractive_index_at_589_nm_by_polarisation": {"at 22° from c": 1.95, "at 22° from a": 1.97, "along b": 2.01}, "birefringence_at_long_wavelengths": 0.061, "birefringence_at_589_nm": 0.065, "abbe_number": 23, "onset_of_direct_absorption_at_1_per_μm_eV": 4.49, "onset_above_band_gap_eV": 0.47, "onset_of_direct_absorption_at_10_per_μm_eV": 4.94, "direct_absorption_at_589_nm_per_μm": 0, "efficiency_of_an_ideal_solar_cell_0.5_μm_thick_by_direct_absorption_percent": 0.0}, "ground_state": {"method": "r²SCAN+rVV10", "program": "dft", "energy_above_hull_meV_per_atom": 78, "magnetic_order": "none"}, "notes_on_the_results": {"notes": ["Every transition is moved up by 0.56 eV, which makes the least direct gap 4.40 eV, as in HSE06. The band gap in HSE06 is 4.02 eV, and without phonons nothing is absorbed between the two.", "The transition across r²SCAN+rVV10's least direct gap, at the zone-boundary point k = (0.5, 0, 0), is forbidden or nearly so: its Kane energy 2|p|²/m is under 0.01 eV. The first transition at that point whose mean Kane energy is 1 eV or more lies 1.00 eV higher.", "Some polarisation reaches 1 per μm at 4.46 eV, and at 4.92 eV all of them do, a spread of 0.46 eV. The first polarisation lies at 35° from c and the last along b, 90° apart.", "Up to 11 eV, the mean ε₂, smoothed by 0.1 eV, has a peak of 6.1 at 6.4 eV.", "Spin–orbit coupling, which is left out, narrows the least direct gap by 0.54 eV, and may move the onsets by as much."]}, "run_times": {"this_property": ["HSE06 single point with band energies (12 atoms, 16 k-points, bands at 5 k-points): 15 s on 16 vCPUs (Intel Xeon).", "r²SCAN+rVV10 single point with independent-particle optics (12 atoms, 54 k-points, 125 bands, k·p interpolation between the k-points): 2.2 min on 4 vCPUs (Intel Xeon).", "r²SCAN+rVV10 single point with independent-particle optics (12 atoms, 54 k-points, 1 k-point for the optics, 37 empty bands): 61 s on 4 vCPUs (Intel Xeon).", "Together these used 17 vCPU-minutes."]}}